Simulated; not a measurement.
{"formula": "C26H29HgNO3", "space_group": "P1", "property": "band gap under pressure", "method": {"name": "r²SCAN+rVV10, from cells of slightly less and more volume with the shape and atoms relaxed, at 0 K", "program": "dft", "known_error": "In our tests of r²SCAN on nine mostly stiff crystals without moments, the gap's dE/d ln V was on average 1.0 eV from the measured one and its dE/dP 7 meV per GPa, though a soft crystal's error per GPa can be many times that."}, "notes": ["Its molecules, chains or layers are only weakly bound to one another, so the modulus, and any slope per GPa, is rough.", "The slopes leave out spin–orbit coupling, which can change them.", "The remaining notes are on the crystal's structure and ground state.", "In a crystal of molecules, the gap in r²SCAN+rVV10 was typically 35 to 45% narrower than by G₀W₀ in our tests."], "caution": "Some of these results are doubtful; see the notes after them.", "values": {"gap_slope_with_pressure_meV_per_GPa": -69.9, "gap_slope_with_log_volume_eV": 0.74, "least_direct_gap_slope_with_log_volume_eV": 0.45, "hydrostatic_bulk_modulus_GPa": 10.6}, "structure": {"cell": {"a": 5.103, "b": 10.106, "c": 11.086, "alpha": 71.73, "beta": 85.44, "gamma": 79.93}, "sites": [["N", "1a", -0.003, 0.0032, 0.0033], ["H", "1a", 0.0481, 0.6571, 0.8422], ["H", "1a", 0.0054, 0.21, 0.0161], ["H", "1a", 0.0288, 0.5916, 0.4095], ["H", "1a", 0.1201, 0.2348, 0.8214], ["H", "1a", 0.2, 0.8526, 0.8369], ["H", "1a", 0.1676, 0.5071, 0.7275], ["H", "1a", 0.2099, 0.4527, 0.588], ["H", "1a", 0.2719, 0.1827, 0.3525], ["H", "1a", 0.241, 0.3298, 0.1343], ["H", "1a", 0.3118, 0.3545, 0.9055], ["H", "1a", 0.3443, 0.0956, 0.7881], ["H", "1a", 0.3494, 0.8657, -0.0056], ["H", "1a", 0.4005, 0.0188, 0.0262], ["H", "1a", 0.4005, 0.0884, 0.5779], ["H", "1a", 0.453, 0.4723, 0.2296], ["H", "1a", 0.5464, 0.9793, 0.225], ["H", "1a", 0.5753, 0.5347, 0.7699], ["H", "1a", 0.5671, 0.4259, 0.4567], ["H", "1a", 0.6388, 0.0603, 0.3905], ["H", "1a", 0.6876, 0.1589, 0.0287], ["H", "1a", 0.6927, 0.3298, 0.6823], ["H", "1a", 0.7733, 0.7339, 0.7406], ["H", "1a", 0.752, 0.0911, 0.8513], ["H", "1a", 0.8718, 0.9568, 0.5079], ["H", "1a", 0.8969, 0.9331, 0.3549], ["H", "1a", 0.8583, 0.3529, 0.2912], ["H", "1a", 0.9107, 0.0838, 0.1559], ["H", "1a", 0.971, 0.9481, 0.7167], ["H", "1a", 0.9397, 0.5853, 0.6016], ["Hg", "1a", 0.8737, 0.6819, 0.1392], ["C", "1a", 0.0564, 0.2026, 0.6458], ["C", "1a", 0.123, 0.7503, 0.2389], ["C", "1a", 0.1361, 0.1467, 0.7823], ["C", "1a", 0.1456, 0.2154, 0.4249], ["C", "1a", 0.1425, 0.6769, 0.3687], ["C", "1a", 0.1479, 0.542, 0.625], ["C", "1a", 0.217, 0.1619, 0.5515], ["C", "1a", 0.2662, 0.9393, 0.0468], ["C", "1a", 0.27, 0.8602, 0.1875], ["C", "1a", 0.2991, 0.7117, 0.4477], ["C", "1a", 0.3653, 0.4038, 0.0758], ["C", "1a", 0.4032, 0.4186, 0.9471], ["C", "1a", 0.4313, 0.8947, 0.2665], ["C", "1a", 0.4484, 0.822, 0.3958], ["C", "1a", 0.4869, 0.4848, 0.1289], ["C", "1a", 0.5539, 0.5174, 0.8717], ["C", "1a", 0.6475, 0.5814, 0.0559], ["C", "1a", 0.6739, 0.5991, 0.9251], ["C", "1a", 0.7591, 0.9564, 0.4287], ["C", "1a", 0.7489, 0.3511, 0.4833], ["C", "1a", 0.8361, 0.7037, 0.8395], ["C", "1a", 0.8196, 0.2966, 0.6101], ["C", "1a", 0.8958, 0.1197, 0.0526], ["C", "1a", 0.9125, 0.3107, 0.3902], ["C", "1a", 0.9604, 0.0406, 0.8665], ["C", "1a", 0.9973, 0.9125, 0.82], ["O", "1a", 0.3142, 0.6469, 0.5755], ["O", "1a", 0.5969, 0.8496, 0.479], ["O", "1a", 0.8073, 0.8253, 0.8809]], "relaxed_in": "r²SCAN+rVV10", "starting_structure": "a measured one from the Crystallography Open Database"}, "ground_state": {"method": "r²SCAN+rVV10", "program": "dft", "energy_above_hull_meV_per_atom": 208, "band_gap_eV": 3.04, "band_gap_with_spin_orbit_eV": 3.03, "magnetic_order": "none"}, "notes_on_the_results": {"notes": ["With 2% less and more volume (steps of 0.02 in ln V), and the shape and atoms relaxed, the pressure changes by +0.23 and −0.19 GPa, which is a bulk modulus of 10.6 GPa. Each 1% of volume changes a by 0.39%, b by 0.28% and c by 0.35%, and the angles too.", "The r²SCAN+rVV10 gap changes by −15 meV when squeezed and by +15 meV when stretched, so dE/d ln V is 0.74 eV and dE/dP is −69.9 meV per GPa.", "The least direct gap changes by −9 meV when squeezed and by +9 meV when stretched, so its dE/d ln V is 0.45 eV and its dE/dP is −42.9 meV per GPa.", "A slope of under 1 eV in the volume is within the method's error, so even its sign is unsure.", "The remaining notes are on the crystal's structure and ground state.", "Its volume ends 7% smaller than in the measured structure from which it began. The calculation leaves out thermal and zero-point expansion."]}, "run_times": {"this_property": ["r²SCAN+rVV10 relaxation in a fixed cell, 11 runs (60 atoms, 84 k-points): from 71 s (1 step) to 5.9 min (8 steps) on 16 vCPUs (Intel Xeon), summing to 37 min.", "r²SCAN+rVV10 single point with band energies, 3 runs (60 atoms, 20 k-points, bands at 50 k-points): 37 to 48 s each on 16 vCPUs (Intel Xeon), summing to 2.1 min.", "Together these used 10 vCPU-hours."]}}